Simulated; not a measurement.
{"material": "amorphous SiO₂/largely crystalline HfO₂ with an oxide layer of 50% C and 50% Gd", "family": "dipole layers between amorphous silica and largely crystalline hafnia", "design": {"dopant": "Gd", "codopant": "C", "share": 50}, "added_cations_1e14_per_cm2": {"C": 3.63, "Gd": 3.63}, "method": "Learned potentials made this structure. NEP89 quenched the two films, and PET-MAD relaxed them, and then, with every mass set to 25 u, melted the middle of the stack at 5000 K, held it at 3200 K for 4.5 ps, cooled it to 1400 K in 9 ps and then to 100 K, and relaxed it. r²SCAN in VASP at 420 eV (PAW, Γ point, dipole correction) then relaxed it for up to 12 steps, towards 0.12 eV/Å. Atoms tagged 0 stayed where the potentials put them, and those tagged 2 moved as one body. A threshold shift is the vacuum step of a blank, which is the same stack with a layer of HfO₂, less this stack's. The learned potential is poor for open 4f shells, so it melted Y in place of Gd, and only the DFT relaxation tells the two apart. There Gd is trivalent, with its 4f electrons held in the core, so their levels are left out of the gap. In trials with C alone, no chain of bonds joined the silica to the hafnia in 12 of 16 cells. The shift of such a cell is that of two separate faces with the oxide between them, and not of a bonded gate stack. About half of the carbon was free CO₂. Our DFT code has no PAW file of Eu, Gd or Yb with 4f in the core, so VASP calculated these cells. The undoped ones are our DFT code's.", "check_against_measurements": "This method missed its check: for six elements, differences between mean shifts were 0.32 V off, where 0.25 was allowed and predicting no change gives 0.44. That supports a large change's direction, and not its size. The other quantities are unchecked. No measured shift was compared for C. Measured with Gd alone, in other stacks: about −0.35 V from a cap of unknown dose, though +0.11 V without the gate's silicon overlayer (Caraveo-Frescas et al., Applied Physics Letters, 2012).", "limits": "There is no silicon channel, gate metal or fixed charge, and the layer was put at the interface by hand. The potentials have no explicit long-range electrostatics. PET-MAD's energies favour large dipoles more than r²SCAN's do, so it probably exaggerates differences between layers. The slab's free faces can set its gap. The melt's height is fixed by an assumed volume for each oxide, which the added thickness mostly repeats.", "note": "This is one small glass. Its step scatters from glass to glass by 0.6 to 1.2 V, depending on the layer, so only the mean of many is a prediction. A state's shares are of its weight inside VASP's PAW spheres, and another division would give other shares.", "zero_of_the_shifts": "The blank only adds HfO₂ to HfO₂, which should shift nothing, yet its vacuum step lies 0.26 ± 0.05 V from that of the stack with no layer, for an unknown cause. So the zero of these shifts is unsure by about that much, and those from the blank were mostly more negative than the measured ones.", "threshold_shift_of_all_cells_V": {"mean": -0.53, "standard_error": 0.09, "cells": 125, "mean_from_the_stack_with_no_layer": -0.276}, "r2SCAN": {"vacuum_step_hafnia_less_silica_eV": 0.166, "slab_gap_eV": 3.81, "highest_filled_state_shares": {"Si": 0.0, "O": 0.95, "Hf": 0.05, "Gd": 0.0, "C": 0.0}, "lowest_empty_state_shares": {"Si": 0.41, "O": 0.55, "Hf": 0.01, "Gd": 0.03, "C": 0.01}, "threshold_shift_V": -2.079, "largest_force_left_eV_per_angstrom": 0.069, "dopants": {"C": {"effective_coordination_number": 2.65, "oxygen_bond_angstrom": 1.253, "share_of_its_oxygens_on_Si": 0.27, "share_of_its_oxygens_on_Hf": 0.09}, "Gd": {"effective_coordination_number": 5.35, "oxygen_bond_angstrom": 2.296, "share_of_its_oxygens_on_Si": 0.26, "share_of_its_oxygens_on_Hf": 0.47}}, "Si_O_Si_bridges": 43, "oxygens_on_one_Si": 10, "O_O_bonds": 0}, "structure_from_the_learned_potentials": {"cell_angstrom": [10.5, 10.5, 30.0], "elements": "Si Si O O O O Si Si O Si Si Si O O Si O O O O O Si Si Si O Si Si O O Si Si O Si O O O O O Si Si O O O O O O O O O O O Si O Si O O O Si O O O Si O O O O O O O O Si Si O O O O O O O O Hf Hf O Hf Hf O O Hf O O Hf Hf O O O Hf O O O O O O O Hf O O Hf Hf Hf Hf O O Hf Hf O O O Hf Hf O O O O O O Hf O O Hf Hf O O O O Hf O O Hf O O O Hf O Hf O Gd O O Gd C C O O O C C O O O O O O O O O Gd Gd", "tags": "0101000101110111110101010110000011101111000110111011010110100001100110101222221122222221122112121212111111122221122122211121221212122111112211111111111111111111111111", "positions_angstrom": [[0.085, 1.847, 6.375], [1.338, 8.493, 9.435], [5.733, 1.923, 9.037], [5.403, 7.958, 16.793], [9.48, 2.924, 5.743], [9.494, 8.159, 6.314], [8.336, 3.964, 6.37], [1.377, 8.737, 11.73], [6.788, 7.422, 6.085], [3.093, 3.345, 11.458], [6.873, 0.948, 9.71], [1.482, 1.097, 12.91], [6.843, 3.628, 5.796], [1.906, 7.394, 12.51], [4.095, 0.99, 14.72], [4.419, 8.826, 12.64], [3.648, 5.029, 16.392], [8.014, 1.38, 13.611], [8.656, 5.58, 6.266], [6.85, 6.366, 12.985], [0.212, 9.227, 6.666], [5.046, 9.584, 16.964], [4.4, 2.756, 8.642], [4.16, 10.22, 15.742], [8.275, 7.118, 6.746], [6.88, 8.259, 9.27], [2.328, 9.3, 10.488], [4.267, 8.167, 5.303], [3.259, 9.254, 6.054], [3.869, 7.798, 8.422], [1.657, 8.867, 5.942], [5.261, 3.991, 6.057], [4.32, 6.944, 13.984], [7.277, 7.894, 10.787], [0.168, 5.371, 12.238], [4.216, 2.88, 5.432], [2.74, 0.796, 13.858], [9.23, 2.435, 13.807], [7.926, 6.953, 11.866], [3.607, 3.172, 9.944], [1.594, 2.156, 5.826], [10.28, 0.24, 6.179], [2.362, 7.375, 8.85], [5.247, 7.977, 9.338], [0.185, 1.73, 13.648], [8.092, 7.309, 8.367], [8.355, 1.589, 9.49], [1.931, 2.183, 11.762], [6.581, 0.913, 11.328], [3.715, 9.208, 7.624], [9.559, 4.478, 11.445], [6.388, 5.009, 14.672], [5.203, 6.975, 5.982], [8.502, 5.666, 11.12], [8.313, 3.641, 7.951], [5.434, 0.884, 13.768], [6.764, 0.657, 12.91], [0.012, 2.103, 7.976], [0.288, 8.088, 10.643], [4.516, 6.73, 7.422], [3.172, 1.799, 6.102], [5.078, 5.465, 5.357], [3.427, 1.845, 7.714], [2.534, 4.914, 11.375], [9.902, 3.674, 10.081], [3.462, 0.288, 5.546], [4.916, 3.97, 7.669], [4.201, 3.307, 12.586], [6.991, 9.901, 9.11], [9.313, 2.744, 8.844], [1.726, 5.742, 12.49], [0.502, 9.185, 8.284], [1.014, 3.32, 20.064], [4.385, 4.304, 22.884], [1.909, 2.548, 24.642], [4.718, 6.053, 24.696], [9.968, 2.546, 24.696], [1.909, 6.051, 24.642], [10.247, 0.724, 20.091], [7.373, 5.15, 19.159], [3.275, 9.55, 23.169], [7.158, 9.552, 24.64], [5.863, 7.799, 24.27], [0.611, 4.295, 24.271], [4.385, 0.801, 22.885], [1.857, 7.801, 22.683], [0.61, 7.797, 24.27], [0.325, 1.593, 17.329], [8.312, 1.659, 18.493], [0.614, 0.796, 24.272], [8.526, 9.549, 23.168], [9.313, 4.391, 18.903], [3.349, 6.024, 21.091], [9.638, 0.798, 22.884], [6.335, 2.184, 18.253], [7.108, 7.797, 22.683], [2.151, 0.729, 19.148], [1.909, 9.548, 24.642], [2.743, 7.305, 18.617], [7.159, 6.052, 24.643], [5.464, 5.905, 19.168], [3.218, 9.49, 20.99], [10.14, 4.549, 20.708], [3.95, 2.428, 15.463], [4.272, 9.626, 18.37], [2.168, 7.66, 20.46], [1.388, 1.57, 20.739], [3.274, 6.052, 23.169], [5.86, 0.799, 24.271], [4.717, 9.549, 24.696], [7.155, 2.548, 24.64], [4.16, 6.378, 17.738], [9.456, 3.057, 17.305], [9.968, 6.047, 24.694], [1.858, 4.3, 22.686], [4.353, 1.914, 18.266], [8.524, 2.546, 23.17], [8.525, 6.047, 23.168], [4.715, 2.553, 24.697], [0.421, 6.402, 20.551], [3.442, 2.41, 20.983], [0.621, 8.745, 19.726], [9.635, 4.295, 22.885], [8.756, 2.672, 21.116], [3.275, 2.552, 23.168], [7.107, 0.799, 22.684], [0.821, 9.137, 16.712], [5.86, 4.301, 24.272], [0.353, 10.331, 18.323], [7.105, 4.301, 22.686], [8.431, 5.908, 20.901], [1.858, 0.802, 22.684], [9.636, 7.798, 22.882], [9.284, 7.854, 20.031], [0.613, 4.208, 16.816], [8.025, 7.021, 18.583], [8.21, 0.874, 20.404], [6.128, 3.541, 19.818], [4.386, 7.801, 22.882], [9.968, 9.547, 24.695], [4.168, 0.438, 19.787], [3.262, 4.514, 18.813], [4.291, 4.343, 20.394], [8.486, 9.412, 21.046], [7.835, 8.514, 16.969], [8.839, 7.986, 12.847], [8.414, 9.05, 14.763], [0.147, 5.477, 15.217], [4.361, 7.888, 13.307], [8.173, 8.883, 13.575], [7.241, 9.531, 12.93], [6.195, 0.805, 19.866], [1.478, 7.278, 15.678], [7.261, 5.7, 14.114], [0.597, 7.949, 16.286], [9.037, 9.415, 18.457], [9.189, 3.179, 15.234], [0.962, 10.066, 12.532], [8.996, 3.477, 12.572], [6.465, 10.383, 17.048], [8.437, 5.868, 14.51], [2.041, 5.153, 13.957], [7.284, 3.841, 17.481], [9.922, 7.397, 16.439], [2.586, 3.127, 17.338], [4.228, 4.428, 14.414]]}, "structure_after_r2SCAN": {"cell_angstrom": [10.5, 10.5, 30.0], "elements": "Si Si O O O O Si Si O Si Si Si O O Si O O O O O Si Si Si O Si Si O O Si Si O Si O O O O O Si Si O O O O O O O O O O O Si O Si O O O Si O O O Si O O O O O O O O Si Si O O O O O O O O Hf Hf O Hf Hf O O Hf O O Hf Hf O O O Hf O O O O O O O Hf O O Hf Hf Hf Hf O O Hf Hf O O O Hf Hf O O O O O O Hf O O Hf Hf O O O O Hf O O Hf O O O Hf O Hf O Gd O O Gd C C O O O C C O O O O O O O O O Gd Gd", "tags": "0101000101110111110101010110000011101111000110111011010110100001100110101222221122222221122112121212111111122221122122211121221212122111112211111111111111111111111111", "positions_angstrom": [[0.085, 1.847, 6.375], [1.362, 8.52, 9.434], [5.733, 1.923, 9.037], [5.662, 7.938, 16.794], [9.48, 2.924, 5.743], [9.494, 8.159, 6.314], [8.336, 3.964, 6.37], [1.525, 8.751, 11.727], [6.788, 7.422, 6.085], [3.228, 3.307, 11.5], [6.877, 0.947, 9.718], [1.622, 1.079, 13.006], [6.843, 3.628, 5.796], [2.108, 7.392, 12.424], [4.249, 0.986, 14.795], [4.481, 8.925, 12.814], [3.886, 5.096, 16.417], [8.117, 1.478, 13.582], [8.656, 5.58, 6.266], [7.005, 6.426, 13.074], [0.212, 9.227, 6.666], [5.39, 9.576, 16.947], [4.4, 2.756, 8.642], [4.402, 10.217, 15.799], [8.275, 7.118, 6.746], [6.88, 8.252, 9.295], [2.401, 9.337, 10.433], [4.267, 8.167, 5.303], [3.259, 9.254, 6.054], [3.869, 7.798, 8.422], [1.657, 8.867, 5.942], [5.261, 3.991, 6.057], [4.479, 6.952, 14.052], [7.268, 7.855, 10.804], [0.36, 5.423, 12.084], [4.216, 2.88, 5.432], [2.867, 0.784, 13.968], [9.38, 2.465, 13.86], [8.012, 6.982, 11.887], [3.611, 3.111, 9.95], [1.594, 2.156, 5.826], [10.28, 0.24, 6.179], [2.362, 7.375, 8.85], [5.244, 7.971, 9.341], [0.286, 1.67, 13.698], [8.092, 7.309, 8.367], [8.356, 1.578, 9.455], [2.055, 2.176, 11.86], [6.647, 0.913, 11.341], [3.715, 9.208, 7.624], [9.684, 4.507, 11.446], [6.624, 4.965, 14.695], [5.203, 6.975, 5.982], [8.594, 5.678, 11.174], [8.313, 3.641, 7.951], [5.555, 0.912, 13.795], [6.876, 0.695, 12.931], [0.012, 2.103, 7.976], [0.368, 8.132, 10.684], [4.516, 6.73, 7.422], [3.172, 1.799, 6.102], [5.078, 5.465, 5.357], [3.427, 1.845, 7.714], [2.745, 4.896, 11.372], [9.912, 3.663, 10.076], [3.462, 0.288, 5.546], [4.916, 3.97, 7.669], [4.379, 3.263, 12.577], [6.984, 9.892, 9.127], [9.313, 2.744, 8.844], [1.904, 5.748, 12.432], [0.502, 9.185, 8.284], [1.438, 3.461, 19.988], [4.852, 4.496, 22.832], [2.375, 2.741, 24.59], [5.184, 6.246, 24.644], [10.434, 2.739, 24.644], [2.375, 6.244, 24.591], [10.678, 0.903, 20.032], [7.802, 5.373, 19.226], [3.741, 9.743, 23.117], [7.624, 9.745, 24.588], [6.329, 7.992, 24.218], [1.078, 4.488, 24.22], [4.852, 0.994, 22.833], [2.324, 7.994, 22.631], [1.077, 7.99, 24.218], [0.685, 1.767, 17.364], [8.66, 1.821, 18.475], [1.08, 0.989, 24.22], [8.992, 9.742, 23.117], [9.698, 4.538, 18.928], [3.794, 6.234, 21.059], [10.104, 0.99, 22.832], [6.722, 2.48, 18.383], [7.574, 7.99, 22.631], [2.593, 0.939, 19.077], [2.375, 9.741, 24.59], [3.129, 7.449, 18.587], [7.626, 6.245, 24.591], [5.868, 6.039, 19.198], [3.632, 9.688, 20.955], [10.602, 4.717, 20.677], [4.094, 2.435, 15.516], [4.736, 9.75, 18.407], [2.601, 7.842, 20.432], [1.826, 1.72, 20.699], [3.74, 6.245, 23.117], [6.327, 0.992, 24.219], [5.183, 9.742, 24.644], [7.622, 2.741, 24.589], [4.489, 6.402, 17.775], [9.779, 3.198, 17.331], [10.435, 6.24, 24.642], [2.324, 4.492, 22.634], [4.802, 2.075, 18.267], [8.991, 2.739, 23.118], [8.991, 6.24, 23.117], [5.181, 2.746, 24.645], [0.878, 6.573, 20.48], [3.862, 2.597, 20.955], [1.062, 8.952, 19.732], [10.102, 4.488, 22.833], [9.24, 2.844, 21.078], [3.741, 2.745, 23.117], [7.574, 0.992, 22.633], [1.272, 9.319, 16.655], [6.326, 4.494, 24.22], [0.789, 10.478, 18.3], [7.572, 4.494, 22.634], [8.916, 6.104, 20.901], [2.324, 0.995, 22.632], [10.102, 7.991, 22.83], [9.745, 8.04, 20.018], [0.883, 4.359, 16.811], [8.451, 7.187, 18.615], [8.651, 1.046, 20.395], [6.577, 3.741, 19.932], [4.853, 7.994, 22.83], [10.434, 9.74, 24.644], [4.621, 0.592, 19.763], [3.694, 4.655, 18.859], [4.731, 4.542, 20.441], [8.954, 9.604, 21.004], [8.246, 8.611, 16.927], [8.988, 8.04, 12.755], [8.83, 9.181, 14.666], [0.413, 5.646, 15.236], [4.467, 7.944, 13.436], [8.417, 8.968, 13.532], [7.385, 9.575, 12.989], [6.623, 0.992, 19.876], [1.833, 7.486, 15.489], [7.452, 5.752, 14.196], [1.019, 8.148, 16.199], [9.492, 9.563, 18.413], [9.376, 3.19, 15.294], [1.151, 10.044, 12.584], [9.224, 3.551, 12.65], [6.835, 10.308, 16.894], [8.61, 6.017, 14.624], [2.199, 5.177, 13.91], [7.652, 4.09, 17.548], [10.356, 7.578, 16.446], [2.842, 3.181, 17.482], [4.418, 4.417, 14.447]]}, "run_times": ["melt and quench of 2 cells with the learned potential PET-MAD, 64 runs (166 atoms): 3,452 to 7,091 s each on 4 vCPUs (AMD EPYC).", "r²SCAN relaxation in VASP, 126 runs (166 atoms): 1,033 to 8,499 s each on 16 vCPUs (AMD EPYC, Intel Xeon).", "HSE06 single point in VASP, 4 runs (166 atoms): 1,476 to 3,916 s each on 16 vCPUs (AMD EPYC)."]}